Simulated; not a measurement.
{"formula": "Mg5Rh", "space_group": "C2/m", "property": "relaxed structure and formation energy", "method": {"name": "r²SCAN", "program": "dft", "known_error": "On alloys and other crystals with few anions or none in our tests, it missed measured formation enthalpies by 0.05 eV per atom and volumes by 1.5% on average. Its competing phases and elements may have used any of our builds. Put on one zero, their energies agreed within 0.13 meV per atom in nine of ten, but about one magnetic run in fifty ended in another state."}, "notes": ["A learned potential took the relaxation's first steps, and DFT finished it. No distortion of lower symmetry was looked for, except any that an order of spins or orbitals brings, so the crystal may be unstable against one.", "The hull is built from a list of measured and predicted phases of these elements, in the same method. Most of those were relaxed by a learned potential and then loosely by DFT, which in a few left the potential's cell as it was.", "In our tests the cohesive energies of 22 transition metals missed by 0.4 eV per atom on average, and a compound carries its elements' errors in proportion.", "The states at the Fermi level are averaged over about 0.1 eV.", "A label such as Mg1 counts that element's sites, in the structure's order.", "The formation energy is relative to hcp Mg and fcc Rh."], "caution": "Some of these results are doubtful; see the notes after them.", "structure": {"cell": {"a": 10.665, "b": 3.252, "c": 7.167, "beta": 110.28}, "sites": [["Mg", "2a", 0, 0, 0], ["Mg", "4i", 0.3385, 0, 0.2057], ["Mg", "4i", 0.357, 0, 0.6409], ["Rh", "2c", 0, 0, 0.5]], "relaxed_in": "r²SCAN", "before_relaxation": {"source": "a calculated one from the Alexandria database", "space_group": "C2/m", "cell": {"a": 10.552, "b": 3.237, "c": 7.512, "beta": 111.72}, "sites": [["Mg", "2a", 0, 0, 0], ["Mg", "4i", 0.3351, 0, 0.2081], ["Mg", "4i", 0.358, 0, 0.6399], ["Rh", "2c", 0, 0, 0.5]]}}, "values": {"formation_energy_eV_per_atom": -0.216, "energy_above_hull_meV_per_atom": 42, "cohesive_energy_eV_per_atom": 2.55, "band_gap_eV": 0.0, "states_at_fermi_level_per_eV_per_atom": 0.32, "unenhanced_sommerfeld_coefficient_mJ_per_K2_per_mol_of_atoms": 0.75, "density_g_per_cm3": 3.2, "volume_Å3_per_atom": 19.43, "magnetic_order": "none", "dimensions_of_bonding": 3, "is_polar": false, "nearest_neighbours_Å": {"Mg–Rh": 2.66, "Mg–Mg": 2.96}, "neighbours": {"Mg1": "12 Mg at 2.98 to 3.39 Å", "Mg2": "2 Rh at 2.75 Å (73° apart) and 11 Mg at 3.05 to 3.39 Å", "Mg3": "2 Rh at 2.66 Å (75° apart) and 10 Mg at 2.96 to 3.25 Å", "Rh": "8 Mg (4 at 2.66 and 4 at 2.75 Å) [cube]"}, "shortest_distances_of_other_pairs_Å": {"Rh–Rh": 3.25}, "lowest_mixture_of_other_formulas": [{"formula": "Mg44Rh7", "space_group": "F-43m", "share_of_atoms": 0.85, "formation_energy_eV_per_atom": -0.228, "structure_is_from": "the Materials Project"}, {"formula": "Mg2Rh", "space_group": "I4/mmm", "share_of_atoms": 0.15, "formation_energy_eV_per_atom": -0.429, "structure_is_from": "the Materials Project"}], "energy_above_that_mixture_meV_per_atom": 42}, "notes_on_the_results": {"notes": ["Learned potentials relaxed some other structures of this formula and put them higher, and DFT didn't calculate them, so one may still be lower. The nearest is in space group Pnma, and is estimated to lie about 30 meV per atom higher.", "The relaxed crystal is itself among the listed phases, one from Alexandria.", "No lower state came from starting with parallel or opposed spins."]}, "run_times": {"relaxation_and_ground_state": ["The learned potential PET-MAD, first guess at the structure, which DFT may not use (6 atoms): 13 s on 4 vCPUs (Intel Xeon).", "r²SCAN single point, 5 runs (6 atoms): from 7 s (288 k-points, light settings) to 13 s (288 k-points, spin-polarised, light settings) on 4 vCPUs (AMD EPYC), summing to 51 s.", "r²SCAN single point, 4 runs (12 atoms, 144 k-points, spin-polarised, light settings): 7 to 10 s each on 16 vCPUs (AMD EPYC), summing to 33 s.", "r²SCAN relaxation (6 atoms, 392 k-points, 6 steps): 11 s on 16 vCPUs (AMD EPYC).", "r²SCAN single point with band energies (6 atoms, 432 k-points, bands at 516 k-points): 9 s on 16 vCPUs (AMD EPYC).", "Together these used 18 vCPU-minutes."]}}